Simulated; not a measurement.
{"material": "amorphous Hf₆₄Zr₃₆ oxide", "nominal_atomic_percent": {"Hf": 21.33, "O": 66.67, "Zr": 12.0}, "how_its_cells_were_made": "The learned potential PET-MAD-S 1.6 cooled 6 melts of about 100 atoms (starting temperature 4300 to 4500 K) at 95 to 290 K/ps, with its pressure corrected to DFT's, to 45% of their starting temperature, and then to 300 K in a few ps. VASP, in r²SCAN+rVV10 without spin, then relaxed each glass's atoms and volume at 0 K. Springs kept the hot anions from pairing. So fast a quench leaves more disorder than a real glass has, and the composition may really crystallise or unmix.", "cell": "Number 3 of 6. One cell's values scatter about the glass's.", "atoms_in_the_cell": {"Hf": 22, "O": 68, "Zr": 12}, "structure": {"method": "A learned potential's quench, last relaxed in r²SCAN+rVV10 by our DFT code.", "cubic_cell_side_angstrom": 10.811, "positions_angstrom": {"Hf": [[0.57, 9.76, 0.78], [6.83, 3.12, 7.27], [1.29, 9.59, 4.56], [7.53, 3.19, 3.24], [1.06, 4.6, 9.94], [9.46, 0.99, 5.63], [9.83, 4.27, 6.95], [7.27, 8.71, 5.42], [3.16, 8.0, 10.02], [6.53, 5.53, 5.13], [4.38, 7.89, 7.13], [6.5, 8.85, 10.66], [2.79, 1.37, 9.98], [4.32, 3.22, 5.19], [8.65, 0.69, 8.95], [3.58, 4.18, 2.0], [1.06, 3.53, 4.45], [5.42, 0.03, 8.27], [2.29, 1.18, 2.52], [8.37, 3.87, 10.22], [10.1, 1.94, 1.15], [3.2, 6.72, 4.27]], "O": [[4.71, 4.84, 0.3], [4.9, 7.64, 0.3], [10.54, 10.81, 4.44], [9.99, 6.1, 2.8], [3.34, 8.77, 4.8], [9.04, 5.18, 8.86], [6.94, 5.27, 3.19], [10.8, 8.02, 8.69], [0.23, 2.41, 6.08], [5.55, 3.2, 2.26], [4.51, 5.13, 4.65], [7.15, 7.76, 1.67], [4.88, 9.0, 9.03], [1.31, 7.58, 3.61], [1.57, 10.08, 2.5], [5.56, 7.27, 5.58], [6.93, 1.14, 7.55], [2.42, 0.57, 4.52], [5.35, 9.67, 6.53], [2.54, 8.41, 8.01], [2.47, 3.37, 5.96], [4.5, 1.29, 5.72], [2.0, 5.17, 3.46], [7.52, 5.36, 0.46], [9.63, 0.07, 1.75], [2.13, 9.94, 10.05], [4.87, 3.73, 7.22], [6.5, 3.73, 9.21], [6.12, 9.42, 3.83], [1.26, 1.22, 8.54], [10.6, 4.89, 5.08], [0.52, 8.14, 5.86], [9.77, 10.78, 7.39], [0.74, 4.78, 7.92], [1.2, 1.08, 0.67], [7.15, 1.28, 2.79], [4.83, 0.77, 10.29], [2.91, 6.53, 6.27], [8.04, 6.82, 5.09], [8.16, 7.8, 10.18], [9.99, 6.39, 6.81], [4.89, 6.43, 8.38], [1.55, 10.38, 6.54], [1.92, 7.94, 0.77], [4.28, 0.37, 2.66], [4.11, 6.23, 2.47], [8.82, 2.68, 4.7], [10.25, 8.26, 1.36], [10.49, 3.2, 10.37], [7.76, 8.34, 7.33], [6.64, 10.28, 1.2], [3.42, 2.24, 1.06], [1.97, 4.78, 0.97], [10.58, 5.89, 0.19], [8.85, 2.68, 7.97], [3.09, 2.88, 3.53], [2.37, 6.21, 9.35], [3.68, 1.02, 8.12], [8.32, 1.82, 10.6], [2.8, 3.4, 9.48], [8.83, 3.42, 1.72], [6.37, 3.36, 5.12], [7.89, 10.68, 5.05], [7.14, 10.27, 9.35], [8.93, 8.67, 3.93], [7.8, 4.76, 6.61], [0.56, 2.4, 2.83], [10.19, 10.49, 9.94]], "Zr": [[5.5, 1.28, 1.39], [5.88, 6.15, 1.47], [8.92, 6.8, 1.19], [1.01, 6.45, 1.85], [4.5, 4.62, 9.09], [4.53, 10.41, 4.59], [8.94, 7.22, 8.41], [1.22, 6.8, 7.42], [8.0, 10.19, 2.86], [2.21, 1.45, 6.72], [10.03, 6.98, 4.69], [0.71, 9.98, 8.34]]}}, "density": {"method": "The volume that VASP's r²SCAN+rVV10 gave after the learned potential's quench.", "known_error": "It was 4% from the measured density (root mean square) in 45 oxide glasses and dense films.", "g_per_cm3": 8.03}, "thermal_conductivity": {"method": "Calculated by the harmonic theory of Allen and Feldman, in r²SCAN+rVV10 without spin, by our plane-wave PAW DFT code. That relaxed the cell's atoms again at its volume, to 0.003 eV/Å, and found its force constants by perturbation theory, at 500 eV and Γ. They were interpolated to 4×4×4 wavevectors, with the long-ranged forces of the Born charges. A mode's diffusivity sums its couplings to the others by the heat flux, and we gave that sum's delta function a Gaussian's standard deviation of 1.1 meV, which is four spacings of the lower half of the modes. The modes have Bose–Einstein statistics, and the structure is frozen at every temperature. Anharmonicity, the long free paths of sound waves, any electrons' heat and a film's interfaces are left out.", "known_error": "It usually reads low, and it failed its check on films. For about 55 bulk oxide glasses at room temperature, it gave a median 0.8 of the measured value, and 0.65 to 1.1 for eight in ten. About a quarter of those were measured as diffusivities, which we multiplied by our own heat capacities. For 19 oxide and nitride films the median was 0.8 too, but that range was 0.5 to 1.6, and it predicted the changes between one laboratory's films no better than assuming none. In–Zn and In–Ga–Zn oxides read 0.45 to 0.75, and no oxide of Hf or Zr could be checked. Other temperatures are nearly unchecked, and the cold values can be much lower still, as Si₃N₄'s was at 100 K.", "at_300_k_w_per_m_k": 0.911, "along_x_y_and_z_at_300_k_w_per_m_k": [0.877, 0.924, 0.932], "by_temperature_w_per_m_k": {"100 K": 0.443, "150 K": 0.618, "200 K": 0.749, "250 K": 0.844, "300 K": 0.911, "400 K": 0.996, "500 K": 1.04, "600 K": 1.07}}, "dielectric_response": {"method": "Perturbation theory in r²SCAN+rVV10 by our DFT code, on a shifted 2×2×2 mesh, with the ions' part from the harmonic modes at Γ. One soft mode can dominate that part in a cell.", "known_error": "These weren't themselves checked against measurements. In 356 oxide cells both constants were a median 2% above those of a method in VASP, whose static constant erred by about 25% against measured oxides. That one was 1.6 to 1.8 times too high for five of nine films with much La or Zr, and only 0.4 to 0.6 of the four highest measured constants, those of Nb₂O₅, SrTa₂O₆, LaLuO₃ and a bismuth borate.", "electronic_dielectric_constant": 4.52, "static_dielectric_constant": 22.2, "mean_born_charges_e": {"Hf": 5.06, "O": -2.55, "Zr": 5.16}}, "notes_on_the_results": {"remarks": ["2 of the 6 melts showed Bragg peaks at first, and ended amorphous only when cooled again, faster."]}, "run_times": ["r²SCAN+rVV10 relaxation, perturbation theory with a field and Allen–Feldman sums in our DFT code (102 atoms): 812 s on 16 vCPUs (AMD EPYC)."]}